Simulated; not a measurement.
{"property": "how strain changes a hop's barrier", "host": "zinc-blende ZnS", "formula": "ZnS", "defect": "Al on a site of Zn paired with a vacancy of Zn", "symbol": "Al_Zn–v_Zn", "method": "Plane-wave PAW DFT, in a supercell of 256 sites with one k-point away from Γ, Gaussian smearing of 0.01 eV and no symmetry, at 0 K and without vibrations, dispersion or spin–orbit coupling. The starts are the lowest form and the highest saddle of the lowest path for long-range travel that a search with elastic bands had found in r²SCAN, without strain and with an older build. That path keeps the vacancy within 5.3 Å of the guest. r²SCAN relaxed the atoms to 0.005 eV/Å without strain, and to 0.01 at each strain of the series. The saddle, to twice those forces, came from a minimum-mode search that tested its curvature and order once but not its ends, and was mostly followed by relaxations across that mode and our own Newton steps along it. HSE06 and PBEsol each moved the atoms again, without strain. Each method has its own lattice and elastic constants, and its cutoff's middle is 450 eV in r²SCAN, 390 eV in HSE06 and 390 eV in PBEsol. Each relaxed cell was searched for lower electronic states. A strained one starts from the unstrained structure and magnetic order, so another form may come lower under strain. Dipoles come from the stress less the perfect supercell's, averaged over the defect's own symmetry. Charged formation energies have Kumagai and Oba's correction, with r²SCAN's static permittivity and its slope in the strain. Their dipoles take the band edge's own slope, in place of the program's estimated offset. A barrier is a plain difference of energies.", "known_error": "This kind missed its check against measurements. The main methods missed five measured migration volumes, all small, by 93% of their mean size on average. Only one was in a host with a gap, germanium, where r²SCAN has the right sign but over twice the size. No saddle's anisotropy was checked. A migration volume can depend on the supercell's size, mostly in oxides and Ge. In r²SCAN a larger supercell changed 13 of 77 migration volumes by over 10% and 0.5 Å³, with a median of 19% among those. Ten of them were among the 32 in oxides, and two among the five in Ge.", "definitions": "Strain and stress are positive in tension. The conventional cell's a lies along x and its b in the plane of x and y, and tensors are listed as xx, yy, zz, yz, xz and xy. The elastic dipole is minus the formation energy's slope in the strain, with the atoms' chemical potentials fixed. The relaxation volume is that energy's slope in the pressure, where 1 Å³ is 6.24 meV/GPa. It's the crystal's change of volume at a fixed number of sites. An atom's listed neighbours are only its nearest, and may leave out bonds that are over about a tenth longer. So these volumes and the series leave out the new site that a vacancy's atom may take elsewhere, which its formation volume and enthalpy would include. A charged defect's values depend on where its electrons go, and have the Fermi level tied to the valence band's top unless they name the conduction band. Where a strain splits either edge, dipoles and slopes take its mean. The barrier is the saddle's energy over the lowest form's, which needn't lie beside it, and leaves out the defect's formation. The migration dipole is the saddle's less the mean over the lowest form's orientations, and a positive migration volume means that pressure raises the barrier. Under biaxial strain the crystal is a film on the named plane with a free face, and under uniaxial stress a bar along the named direction with free sides, both by linear elasticity. Slopes are for the printed orientation under each equivalent plane or direction. The series takes at each sign the one that lowers the energy most, as if the defect could turn, and does so for the form and the saddle separately, so it gives the easiest copy of this hop, which needn't be enough for long-range travel. The barrier's slopes hold only while a strain splits the lowest form's orientations by less than kT.", "notes": ["This charge needn't be the stable one at a given Fermi level.", "At a biaxial strain of +2% in r²SCAN, the saddle may have changed its form, as an atom moved 0.39 Å."], "host_crystal": {"space_group": "F-43m", "a_b_c_Å": {"r²SCAN": [5.39, 5.39, 5.39], "HSE06": [5.425, 5.425, 5.425], "PBEsol": [5.357, 5.357, 5.357]}, "volume_per_atom_Å3": {"r²SCAN": 19.58, "HSE06": 19.96, "PBEsol": 19.21}, "bulk_modulus_GPa": {"r²SCAN": 79, "HSE06": 75, "PBEsol": 79}, "elastic_constants_in_r²SCAN_GPa": {"C11": 107, "C12": 64, "C44": 50}, "band_gap_eV": {"r²SCAN": 2.71, "HSE06": 3.28, "PBEsol": 2.09}, "gap_under_pressure_meV_per_GPa": {"r²SCAN": 58.5, "HSE06": 63.2, "PBEsol": 54.6}}, "lowest_form": {"charge": -1, "net_spin_μB": 0, "structure_in_r²SCAN": {"point_group_within_0.04_Å": "m", "in_words": "One Al has 4 S at 2.21 to 2.30 Å, and lies on a site of Zn, which in the perfect crystal has 4 neighbours at a mean 2.33 Å. A site of Zn, which in the perfect crystal has 4 neighbours at a mean 2.33 Å, is empty, with 4 S at 2.24 to 2.32 Å from its middle.", "nearest_atoms_Å": ["Al 1.33 -1.33 -0.02", "S 0.04 -0.04 -1.26", "S -2.62 2.62 -1.27", "S -2.63 0.04 1.31", "S -0.04 2.63 1.31", "S 0.05 -2.67 1.33", "S 2.67 -0.05 1.34", "S 2.69 -2.69 -1.29"]}, "Bader_charges_and_volumes_in_r²SCAN": "Al +2.36 e and 5.2 Å³; the perfect host's S -0.97 e and 26.1 Å³; the perfect host's Zn +0.97 e and 13.1 Å³", "elastic_dipole_eV": {"r²SCAN": [-4.3, -4.3, -4.7, 0.0, 0.0, -0.3], "HSE06": [-3.8, -3.8, -4.3, 0.0, 0.0, -0.3], "PBEsol": [-5.1, -5.1, -5.4, 0.0, 0.0, -0.2]}, "relaxation_volume_Å3": {"r²SCAN": -9.0, "HSE06": -8.5, "PBEsol": -10.5}, "relaxation_volume_with_the_Fermi_level_at_the_conduction_band_Å3": {"r²SCAN": -18.4, "HSE06": -18.6, "PBEsol": -19.3}}, "saddle": {"charge": -1, "net_spin_μB": 0, "structure_in_r²SCAN": {"point_group_within_0.04_Å": "m", "in_words": "One Al lies between the sites, with 1 S at 2.17 Å and 2 S at 2.37 Å. A site of Zn, which in the perfect crystal has 4 neighbours at a mean 2.33 Å, is empty, with 3 S at 2.22 to 2.25 Å and 1 S at 2.51 Å from its middle. A site of Zn, which in the perfect crystal has 4 neighbours at a mean 2.33 Å, is empty, with 4 S at 2.21 to 2.35 Å from its middle.", "nearest_atoms_Å": ["Al 0.18 -0.18 0.40", "S -0.16 0.16 -1.71", "S -2.56 0.07 1.12", "S -0.07 2.56 1.12", "S 2.53 -2.53 -1.50", "S -2.73 2.73 -1.51", "S -0.13 -2.40 1.16", "S 2.40 0.13 1.16"]}, "Bader_charges_and_volumes_in_r²SCAN": "Al +2.31 e and 5.9 Å³", "elastic_dipole_eV": {"r²SCAN": [-8.6, -8.6, -2.7, 0.1, -0.1, 1.0], "HSE06": [-8.7, -8.7, -2.5, 0.1, -0.1, 0.8], "PBEsol": [-8.7, -8.7, -3.6, 0.0, 0.0, 1.1]}, "relaxation_volume_Å3": {"r²SCAN": -13.5, "HSE06": -14.2, "PBEsol": -14.2}, "relaxation_volume_with_the_Fermi_level_at_the_conduction_band_Å3": {"r²SCAN": -22.9, "HSE06": -24.3, "PBEsol": -23.0}}, "hop": {"largest_moves_between_its_ends": "Al by (-2.6, 2.6, 0.0) Å", "barrier_eV": {"r²SCAN": 1.5, "HSE06": 1.55, "PBEsol": 1.32}, "migration_dipole_eV": {"r²SCAN": [-4.2, -4.2, 1.8, 0.1, -0.1, 1.0], "HSE06": [-4.7, -4.7, 1.5, 0.1, -0.1, 0.8], "PBEsol": [-3.5, -3.5, 1.6, 0.0, 0.0, 1.1]}, "migration_volume_Å3": {"r²SCAN": -4.5, "HSE06": -5.7, "PBEsol": -3.7}, "slopes_of_the_barrier": {"meV_per_%_of_biaxial_strain": {"(0 0 1)": {"r²SCAN": 105, "HSE06": 112, "PBEsol": 89}, "(0 1 0), (1 0 0)": {"r²SCAN": -26, "HSE06": -23, "PBEsol": -23}}, "meV_per_%_of_strain_under_uniaxial_stress": {"[1 1 0]": {"r²SCAN": 44, "HSE06": 48, "PBEsol": 35}, "[1 -1 0]": {"r²SCAN": 64, "HSE06": 65, "PBEsol": 56}, "[1 0 -1], [0 1 1]": {"r²SCAN": -14, "HSE06": -13, "PBEsol": -11}, "[0 1 -1], [1 0 1]": {"r²SCAN": -12, "HSE06": -11, "PBEsol": -12}}}, "classical_rates_with_an_assumed_prefactor_of_1e13_per_s": {"at_400_°C": {"log10_of_hops_per_s": {"r²SCAN": 1.7, "HSE06": 1.4, "PBEsol": 3.1}, "factor_at_1_GPa_of_pressure": {"r²SCAN": 1.6, "HSE06": 1.8, "PBEsol": 1.5}, "range_of_the_methods_in_decades": 1.7}}}, "agreement_of_the_methods": "Each of the defect's volumes and slopes has 3 methods. Of the 11 that aren't close to zero, they agree on every sign, and their range is a median 13% of the largest size.", "series_in_r²SCAN": {"hydrostatic_pressure": {"volume_change_%": [-1.5, 0.0, 1.5], "pressure_GPa": [1.22, 0.0, -1.14], "lowest_form": {"mean_distance_from_Al_to_its_4_nearest_S_Å": [2.268, 2.276, 2.284], "mean_distance_from_an_empty_site_of_Zn_to_its_neighbours_Å": [2.221, 2.259, 2.298]}, "saddle": {"mean_distance_from_Al_to_its_3_nearest_S_Å": [2.279, 2.301, 2.326], "mean_distance_from_an_empty_site_of_Zn_to_its_neighbours_Å": [2.26, 2.281, 2.303]}, "barrier_eV": [1.473, 1.505, 1.54]}, "biaxial_strain_on_(0 0 1)_unless_another_is_named": {"strain_%": [-2.0, -1.0, 0.0, 1.0, 2.0], "stress_GPa": [-2.03, -0.98, 0.0, 0.92, 1.78], "volume_change_per_unit_strain": 0.8, "lowest_form": {"plane": ["(0 1 0)", "(0 1 0)", null, "(0 0 1)", "(0 0 1)"], "mean_distance_from_Al_to_its_4_nearest_S_Å": [2.266, 2.271, 2.276, 2.279, 2.283], "mean_distance_from_an_empty_site_of_Zn_to_its_neighbours_Å": [2.221, 2.24, 2.259, 2.282, 2.305]}, "saddle": {"plane": ["(0 0 1)", "(0 0 1)", null, "(0 1 0)", "(0 1 0)"], "mean_distance_from_Al_to_its_3_nearest_S_Å": [2.264, 2.281, 2.301, 2.332, 2.431], "mean_distance_from_an_empty_site_of_Zn_to_its_neighbours_Å": [2.263, 2.272, 2.281, 2.293, 2.302]}, "barrier_eV": [1.316, 1.406, 1.505, 1.462, 1.424]}, "uniaxial_stress_along_[1 1 0]_unless_another_is_named": {"strain_%": [-1.0, 0.0, 1.0], "stress_GPa": [-0.99, 0.0, 0.96], "volume_change_per_unit_strain": 0.41, "lowest_form": {"direction": ["[1 0 -1]", null, "[1 -1 0]"], "mean_distance_from_Al_to_its_4_nearest_S_Å": [2.273, 2.276, 2.277], "mean_distance_from_an_empty_site_of_Zn_to_its_neighbours_Å": [2.249, 2.259, 2.272]}, "saddle": {"direction": ["[1 -1 0]", null, "[1 0 -1]"], "mean_distance_from_Al_to_its_3_nearest_S_Å": [2.288, 2.301, 2.31], "mean_distance_from_an_empty_site_of_Zn_to_its_neighbours_Å": [2.275, 2.281, 2.289]}, "barrier_eV": [1.442, 1.505, 1.487]}}, "run_times": ["r²SCAN relaxation and search for lower states of the perfect supercell, in the DFT code (256 atoms): 191 s on 32 vCPUs (AMD EPYC).", "r²SCAN relaxation and search for lower states, in the DFT code (255 atoms): 395 s on 32 vCPUs (Intel Xeon).", "r²SCAN relaxations and searches for lower states under strain of the perfect supercell, in the DFT code, 5 runs (256 atoms): 303 to 923 s each on 32 vCPUs (AMD EPYC, Intel Xeon).", "r²SCAN relaxations and searches for lower states under strain, in the DFT code (255 atoms): 2,044 s on 32 vCPUs (AMD EPYC 9755).", "r²SCAN saddle search and search for lower states, in the DFT code (255 atoms): 851 s on 32 vCPUs (AMD EPYC).", "r²SCAN saddle searches and searches for lower states under strain, in the DFT code (255 atoms): 4,090 s on 32 vCPUs (AMD EPYC 9755).", "HSE06 relaxation and search for lower states of the perfect supercell, in the DFT code (256 atoms): 50 s on one H200.", "HSE06 relaxation and search for lower states, in the DFT code (255 atoms): 68 s on one H100.", "HSE06 saddle search and search for lower states, in the DFT code (255 atoms): 65 s on one H100.", "PBEsol relaxation and search for lower states of the perfect supercell, in the DFT code (256 atoms): 278 s on 16 vCPUs (Intel Xeon).", "PBEsol relaxation and search for lower states, in the DFT code (255 atoms): 309 s on 16 vCPUs (AMD EPYC 9755).", "PBEsol saddle search and search for lower states, in the DFT code (255 atoms): 351 s on 16 vCPUs (Intel Xeon 6975P-C)."]}